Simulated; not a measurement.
{"formula": "C22H18Cr2HgO10", "space_group": "P-1", "property": "effective masses", "method": {"name": "r²SCAN+rVV10 without spin–orbit coupling or phonons, as the bare bands' conductivity masses, averaged over each edge's carriers at 300 K", "program": "The DFT code and BoltzTraP2 26.3.1"}, "notes": ["A carrier's mass is the harmonic mean over directions.", "The distance to the next band is the least at one k-point, among the states within 0.1 eV of the edge.", "A density-of-states mass gives the effective density of states at 300 K, and can lie under the conductivity mass where a band isn't parabolic.", "Spin–orbit coupling on its heavy atoms can change the masses markedly.", "Values are capped at 50 mₑ. A heavier mass is only rough, and the interpolation's noise can make it far too light.", "Coordinates of k are in the reciprocal axes of the conventional cell.", "The remaining notes are on the crystal's structure and ground state.", "In a crystal of molecules, the gap in r²SCAN+rVV10 was typically 35 to 45% narrower than by G₀W₀ in our tests."], "values": {"electron_mass_mₑ": 8.1, "electron_masses_by_direction_mₑ": {"at 3° from c": 3.8, "at 9° from the normal to the ac plane": 13, "at 15° from a": 33}, "electron_density_of_states_mass_mₑ": 9.0, "effective_density_of_conduction_states_at_300_K_per_cm3": 6.8e+20, "conduction_bottom_at": "near k = (0.3, 0.34, −0.51)", "distance_to_the_next_conduction_band_eV": 0.61, "hole_mass_mₑ": 41, "hole_masses_by_direction_mₑ": {"at 11° from the normal to the ac plane": 26, "at 3° from a": 31, "normal to the ab plane": "over 50"}, "hole_density_of_states_mass_mₑ": 17, "effective_density_of_valence_states_at_300_K_per_cm3": 1.8e+21, "valence_top_at": "near k = (0.19, 0.18, −0.44)", "distance_to_the_next_valence_band_eV": 0.07}, "structure": {"cell": {"a": 6.091, "b": 7.481, "c": 13.657, "alpha": 96.07, "beta": 98.97, "gamma": 113.2}, "sites": [["Cr", "2i", 0.1995, 0.1299, 0.8425], ["Hg", "1a", 0, 0, 0], ["H", "2i", 0.0207, 0.3096, 0.1593], ["H", "2i", -0.0147, 0.4875, 0.3737], ["H", "2i", 0.1806, 0.7595, 0.528], ["H", "2i", 0.2782, 0.1622, 0.2783], ["H", "2i", 0.2282, 0.4616, 0.4517], ["H", "2i", 0.2748, 0.5604, 0.3406], ["H", "2i", 0.446, 0.8611, 0.8255], ["H", "2i", 0.4797, 0.1048, 0.6913], ["H", "2i", 0.4628, 0.8329, 0.4873], ["C", "2i", -0.0266, 0.8712, 0.3898], ["C", "2i", 0.0517, 0.8019, 0.796], ["C", "2i", 0.0044, 0.748, 0.1407], ["C", "2i", 0.0789, 0.0107, 0.6823], ["C", "2i", 0.0843, 0.122, 0.2672], ["C", "2i", 0.1828, 0.555, 0.4034], ["C", "2i", 0.2989, 0.8892, 0.7858], ["C", "2i", 0.3168, 0.0175, 0.7159], ["C", "2i", 0.2646, 0.7597, 0.4631], ["C", "2i", 0.3889, 0.3754, 0.8232], ["C", "2i", 0.4428, 0.2053, 0.9564], ["O", "2i", 0.1261, 0.6619, 0.1409], ["O", "2i", 0.1755, 0.226, 0.5652], ["O", "2i", 0.2012, 0.884, 0.3991], ["O", "2i", 0.3861, 0.7425, 0.9787], ["O", "2i", 0.5069, 0.5315, 0.81]], "relaxed_in": "r²SCAN+rVV10", "starting_structure": "a measured one from the Crystallography Open Database"}, "ground_state": {"method": "r²SCAN+rVV10", "program": "dft", "energy_above_hull_meV_per_atom": 313, "magnetic_order": "none"}, "notes_on_the_results": {"notes": ["Holes, whose edge lies at a point near k = (0.19, 0.18, −0.44): 25.8 mₑ at 11° from the normal to the ac plane, 31.3 at 3° from a and 560 normal to the ab plane, with a harmonic mean of 41.4. Their density-of-states mass, with all bands and valleys, is 17.0 mₑ. At the edge's own wavevector, the next band lies 0.11 eV lower. Among the states within 0.1 eV of the edge, that vertical distance falls to about 0.07 eV.", "The remaining notes are on the crystal's structure and ground state.", "Its volume ends 7% smaller than in the measured structure from which it began. The calculation leaves out thermal and zero-point expansion."], "on_the_method": {"known_error": "We have no test on crystals of molecules or on bands as narrow as its electrons' and holes', whose masses depend strongly on the functional, and whose real carriers often hop as small polarons."}}, "run_times": {"this_property": ["r²SCAN+rVV10 single point with band energies, 5 runs (53 atoms, 18 k-points): from 14 s (bands at 2 k-points) to 76 s (bands at 271 k-points) on 16 vCPUs (Intel Xeon), summing to 4.2 min.", "BoltzTraP2, band interpolation and Boltzmann transport (53 atoms, 6 bands, 289 irreducible k-points): 4 s on 4 vCPUs (AMD EPYC).", "Together these used 68 vCPU-minutes."]}}